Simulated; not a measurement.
{"material": "amorphous Si₆₃Ba₃₇ oxide", "nominal_atomic_percent": {"Ba": 14.07, "O": 61.98, "Si": 23.95}, "how_its_cells_were_made": "The learned potential PET-MAD-S 1.6 cooled 6 melts of about 100 atoms (starting temperature 3900 to 4200 K) at 86 to 93 K/ps, with its pressure corrected to DFT's, to 45% of their starting temperature, and then to 300 K in a few ps. VASP, in r²SCAN+rVV10 without spin, then relaxed each glass's atoms and volume at 0 K. Springs kept the hot anions from pairing. So fast a quench leaves more disorder than a real glass has, and the composition may really crystallise or unmix.", "cells": 6, "density": {"method": "The volume that VASP's r²SCAN+rVV10 gave after the learned potential's quench.", "known_error": "It was 4% from the measured density (root mean square) in 45 oxide glasses and dense films.", "g_per_cm3": 3.81}, "thermal_conductivity": {"method": "Calculated by the harmonic theory of Allen and Feldman, in r²SCAN+rVV10 without spin, by our plane-wave PAW DFT code. That relaxed each cell's atoms again at its volume, to 0.003 eV/Å, and found its force constants by perturbation theory, at 500 eV and Γ. They were interpolated to 4×4×4 wavevectors, with the long-ranged forces of the Born charges. A mode's diffusivity sums its couplings to the others by the heat flux, and we gave that sum's delta function a Gaussian's standard deviation of 1.2 to 1.3 meV, which is four spacings of the lower half of the modes. The modes have Bose–Einstein statistics, and the structure is frozen at every temperature. Anharmonicity, the long free paths of sound waves, any electrons' heat and a film's interfaces are left out.", "known_error": "It usually reads low, and it failed its check on films. For about 55 bulk oxide glasses at room temperature, it gave a median 0.8 of the measured value, and 0.65 to 1.1 for eight in ten. About a quarter of those were measured as diffusivities, which we multiplied by our own heat capacities. For 19 oxide and nitride films the median was 0.8 too, but that range was 0.5 to 1.6, and it predicted the changes between one laboratory's films no better than assuming none. In–Zn and In–Ga–Zn oxides read 0.45 to 0.75, and no oxide of Hf or Zr could be checked. Other temperatures are nearly unchecked, and the cold values can be much lower still, as Si₃N₄'s was at 100 K.", "numerical_tests": "In tests on three to fourteen oxide cells each, other k-points, a higher cutoff or HSE06 moved the value at 300 K by under 2%. Twice the atoms moved Al₂O₃'s by 2%, and SiO₂'s by −1 ± 8%. VASP's force constants, with our own sum, agreed within 3% in two cells.", "cautions": ["Some of these results are doubtful; see the notes after them."], "at_300_k_w_per_m_k": 0.516, "its_standard_error_over_the_cells": 0.01, "by_cell_at_300_k_w_per_m_k": {"1": 0.548, "2": 0.498, "3": 0.51, "4": 0.473, "5": 0.531, "6": 0.538}, "thermal_diffusivity_at_300_k_mm2_per_s": 0.289, "by_temperature_w_per_m_k": {"100 K": 0.305, "150 K": 0.386, "200 K": 0.443, "250 K": 0.484, "300 K": 0.516, "400 K": 0.561, "500 K": 0.59, "600 K": 0.608}, "notes_on_the_results": {"cautions": ["In cell 1, some interpolated modes away from Γ are imaginary, and are left out."]}}, "minimum_thermal_conductivity": {"method": "Cahill and Pohl's formula, for comparison, with the speeds of sound from Voigt's averages of VASP's r²SCAN+rVV10 elastic constants. For those a learned potential proposed how the ions follow a strain.", "known_error": "For about 75 oxides and nitrides, the value at 300 K was a median 1.0 times the measured one, and 0.7 to 1.6 for eight in ten. Such cells' Young's moduli average about a fifth under the measured ones, so the speeds are probably a tenth low.", "longitudinal_and_transverse_speeds_km_per_s": [4.46, 2.39], "at_300_k_w_per_m_k": 0.76, "at_high_temperature_w_per_m_k": 0.82}, "thermodynamics": {"method": "Our harmonic sums over the same r²SCAN+rVV10 modes of our DFT code, at constant volume.", "known_error": "They weren't checked against measurements. They leave out anharmonicity, expansion, the glass transition and the configurational entropy.", "heat_capacity_j_per_g_k": {"100 K": 0.218, "150 K": 0.303, "200 K": 0.37, "250 K": 0.424, "300 K": 0.468, "400 K": 0.534, "500 K": 0.577, "600 K": 0.607}, "vibrational_entropy_at_300_k_j_per_k_and_mole_of_atoms": 19.7, "zero_point_energy_mev_per_atom": 85.5}, "vibrations": {"method": "Our sums over the same harmonic r²SCAN+rVV10 modes and Allen–Feldman diffusivities of our DFT code, with the cells pooled. A participation ratio is 1 where all atoms share a mode's energy equally.", "known_error": "They weren't checked against measurements. In four cells of various glasses, VASP's wavenumbers agreed within about 5 cm⁻¹ (root mean square). So small a cell describes the lowest band poorly, and overstates a localised mode's participation ratio.", "columns": ["per cent of the modes", "their mean diffusivity in mm²/s", "per cent of the conductivity at 300 K", "their mean participation ratio at Γ", "per cent of the infrared intensity at Γ, by the Born charges of every cell"], "by_wavenumber_per_cm": {"0 to 100": [13.5, 0.477, 32.8, 0.18, 1.3], "100 to 200": [16.8, 0.318, 26.4, 0.38, 5.5], "200 to 300": [11.4, 0.242, 12.6, 0.37, 2.7], "300 to 400": [10.8, 0.222, 9.8, 0.37, 4.2], "400 to 500": [11.8, 0.259, 10.8, 0.42, 11.6], "500 to 600": [4.9, 0.137, 2.1, 0.31, 3.0], "600 to 700": [4.4, 0.145, 1.5, 0.25, 3.1], "700 to 800": [5.0, 0.108, 1.1, 0.19, 5.4], "800 to 900": [2.0, 0.037, 0.1, 0.07, 5.9], "900 to 1000": [7.4, 0.126, 1.0, 0.14, 28.1], "1000 to 1100": [9.4, 0.185, 1.5, 0.2, 23.3], "1100 to 1200": [2.4, 0.191, 0.3, 0.09, 5.7], "1200 to 1300": [0.1, 0.036, 0.0, 0.03, 0.2]}}, "dielectric_response": {"method": "Perturbation theory in r²SCAN+rVV10 by our DFT code, on a shifted 2×2×2 mesh, with the ions' part from the harmonic modes at Γ. One soft mode can dominate that part in a cell, so these are medians over every cell.", "known_error": "These weren't themselves checked against measurements. In 356 oxide cells both constants were a median 2% above those of a method in VASP, whose static constant erred by about 25% against measured oxides. That one was 1.6 to 1.8 times too high for five of nine films with much La or Zr, and only 0.4 to 0.6 of the four highest measured constants, those of Nb₂O₅, SrTa₂O₆, LaLuO₃ and a bismuth borate.", "electronic_dielectric_constant": 2.68, "static_dielectric_constant": 9.48, "mean_born_charges_e": {"Ba": 2.62, "O": -1.79, "Si": 3.09}}, "run_times": ["r²SCAN+rVV10 relaxation, perturbation theory with a field and Allen–Feldman sums in our DFT code, 6 runs (100 atoms): 433 to 565 s each on 16 vCPUs (AMD EPYC)."]}